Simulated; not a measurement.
{"property": "how strain changes a hop's barrier", "host": "3C-SiC", "formula": "SiC", "defect": "Se on a site of Si paired with a vacancy of Si", "symbol": "Se_Si–v_Si", "method": "Plane-wave PAW DFT, in a supercell of 256 sites with one k-point away from Γ, Gaussian smearing of 0.01 eV and no symmetry, at 0 K and without vibrations, dispersion or spin–orbit coupling. The starts are the lowest form and the highest saddle of the lowest path for long-range travel that a search with elastic bands had found in r²SCAN, without strain and with an older build. That path keeps the vacancy within 4.4 Å of the guest. r²SCAN relaxed the atoms to 0.005 eV/Å without strain, and to 0.01 at each strain of the series. The saddle, to twice those forces, came from a minimum-mode search that tested its curvature and order once but not its ends, and was mostly followed by relaxations across that mode and our own Newton steps along it. HSE06, PBEsol and DD-r²SCAN each moved the atoms again, without strain. Each method has its own lattice and elastic constants, and its cutoff's middle is 450 eV in r²SCAN, 390 eV in HSE06, 390 eV in PBEsol and 450 eV in DD-r²SCAN. DD-r²SCAN is a dielectric-dependent global hybrid on r²SCAN, whose 15.3% of exact exchange is the inverse of r²SCAN's optical permittivity. Each relaxed cell was searched for lower electronic states, with an open shell's net spin held. A strained one starts from the unstrained structure and magnetic order, so another form may come lower under strain. Dipoles come from the stress less the perfect supercell's, averaged over the defect's own symmetry. Charged formation energies have Kumagai and Oba's correction, with r²SCAN's static permittivity and its slope in the strain. Their dipoles take the band edge's own slope, in place of the program's estimated offset. A barrier is a plain difference of energies.", "known_error": "This kind missed its check against measurements. The main methods missed five measured migration volumes, all small, by 93% of their mean size on average. Only one was in a host with a gap, germanium, where r²SCAN has the right sign but over twice the size. No saddle's anisotropy was checked. A migration volume can depend on the supercell's size, mostly in oxides and Ge. In r²SCAN a larger supercell changed 13 of 77 migration volumes by over 10% and 0.5 Å³, with a median of 19% among those. Ten of them were among the 32 in oxides, and two among the five in Ge.", "definitions": "Strain and stress are positive in tension. The conventional cell's a lies along x and its b in the plane of x and y, and tensors are listed as xx, yy, zz, yz, xz and xy. The elastic dipole is minus the formation energy's slope in the strain, with the atoms' chemical potentials fixed. The relaxation volume is that energy's slope in the pressure, where 1 Å³ is 6.24 meV/GPa. It's the crystal's change of volume at a fixed number of sites. An atom's listed neighbours are only its nearest, and may leave out bonds that are over about a tenth longer. So these volumes and the series leave out the new site that a vacancy's atom may take elsewhere, which its formation volume and enthalpy would include. A charged defect's values depend on where its electrons go, and have the Fermi level tied to the valence band's top unless they name the conduction band. Where a strain splits either edge, dipoles and slopes take its mean. The barrier is the saddle's energy over the lowest form's, which needn't lie beside it, and leaves out the defect's formation. The migration dipole is the saddle's less the mean over the lowest form's orientations, and a positive migration volume means that pressure raises the barrier. Under biaxial strain the crystal is a film on the named plane with a free face, and under uniaxial stress a bar along the named direction with free sides, both by linear elasticity. Slopes are for the printed orientation under each equivalent plane or direction. The series takes at each sign the one that lowers the energy most, as if the defect could turn, and does so for the form and the saddle separately, so it gives the easiest copy of this hop, which needn't be enough for long-range travel. The barrier's slopes hold only while a strain splits the lowest form's orientations by less than kT.", "notes": ["This charge needn't be the stable one at a given Fermi level.", "PBEsol has no value for the saddle, since its spin was shared out differently."], "host_crystal": {"space_group": "F-43m", "a_b_c_Å": {"r²SCAN": [4.357, 4.357, 4.357], "HSE06": [4.349, 4.349, 4.349], "PBEsol": [4.356, 4.356, 4.356], "DD-r²SCAN": [4.344, 4.344, 4.344]}, "volume_per_atom_Å3": {"r²SCAN": 10.34, "HSE06": 10.28, "PBEsol": 10.33, "DD-r²SCAN": 10.25}, "bulk_modulus_GPa": {"r²SCAN": 226, "HSE06": 232, "PBEsol": 221, "DD-r²SCAN": 235}, "elastic_constants_in_r²SCAN_GPa": {"C11": 413, "C12": 133, "C44": 260}, "band_gap_eV": {"r²SCAN": 1.72, "HSE06": 2.22, "PBEsol": 1.24, "DD-r²SCAN": 2.6}, "gap_under_pressure_meV_per_GPa": {"r²SCAN": -2.8, "HSE06": -2.6, "PBEsol": -4.0, "DD-r²SCAN": -1.9}}, "lowest_form": {"charge": 1, "net_spin_μB": 1, "structure_in_r²SCAN": {"point_group_within_0.04_Å": "m", "in_words": "One Se has 3 C at 1.95 to 1.97 Å, and lies on a site of Si, which in the perfect crystal has 4 neighbours at a mean 1.89 Å. One C has 3 C at 1.58 Å, and lies 0.46 Å from a site of Si, which in the perfect crystal has 4 neighbours at a mean 1.89 Å. A site of C, which in the perfect crystal has 4 neighbours at a mean 1.89 Å, is empty, with 2 Si at 1.81 Å, 1 Se at 1.87 Å and 1 C at 2.35 Å from its middle. The largest moments, in μB, are 0.46 on C.", "nearest_atoms_Å": ["Se -1.16 -1.16 -0.28", "C 1.26 1.26 -0.54", "C 1.99 1.99 0.65", "C 1.99 0.08 -1.28", "C 0.08 1.99 -1.28", "Si 0.89 -1.04 2.02", "Si -1.04 0.89 2.02", "C -0.10 -2.32 -1.43", "C -2.32 -0.10 -1.43", "C -2.32 -2.32 0.82"]}, "Bader_charges_and_volumes_in_r²SCAN": "Se +0.56 e and 16.0 Å³; C -0.08 e and 9.0 Å³; the perfect host's C -2.89 e and 16.4 Å³; the perfect host's Si +2.89 e and 4.2 Å³", "elastic_dipole_eV": {"r²SCAN": [-10.8, -10.8, 0.1, -1.9, -1.9, 15.2], "HSE06": [-12.2, -12.2, -1.1, -1.9, -1.9, 15.8], "PBEsol": [-11.5, -11.5, -1.6, -1.9, -1.9, 14.2], "DD-r²SCAN": [-11.7, -11.7, -0.3, -1.8, -1.8, 16.0]}, "relaxation_volume_Å3": {"r²SCAN": -5.1, "HSE06": -5.9, "PBEsol": -5.9, "DD-r²SCAN": -5.4}, "relaxation_volume_with_the_Fermi_level_at_the_conduction_band_Å3": {"r²SCAN": -5.5, "HSE06": -6.3, "PBEsol": -6.6, "DD-r²SCAN": -5.7}}, "saddle": {"charge": 1, "net_spin_μB": 1, "structure_in_r²SCAN": {"point_group_within_0.04_Å": "1", "in_words": "One Se has 4 C at 1.92 to 1.95 Å, and lies on a site of Si, which in the perfect crystal has 4 neighbours at a mean 1.89 Å. One Si lies between the sites, with 3 C at 1.77 to 2.00 Å. A site of Si, which in the perfect crystal has 4 neighbours at a mean 1.89 Å, is empty, with 4 C at 1.89 to 2.08 Å from its middle. A site of Si, which in the perfect crystal has 4 neighbours at a mean 1.89 Å, is empty, with 4 C at 1.96 to 2.14 Å from its middle. The largest moments, in μB, are 0.56 on C, 0.49 on C and -0.44 on C.", "nearest_atoms_Å": ["Se -0.90 -2.34 -0.10", "Si 0.54 0.62 0.33", "C 0.30 0.76 -1.42", "C 0.15 -1.20 1.05", "C 2.29 0.93 1.03", "C -2.02 -1.28 -1.24", "C 0.20 -3.50 -1.22", "C -2.02 -3.50 1.00", "C 0.29 2.99 1.02", "C -1.99 0.76 1.04", "C 2.46 -1.40 -1.35", "C -2.11 3.15 -1.34"]}, "Bader_charges_and_volumes_in_r²SCAN": "Se +0.82 e and 13.4 Å³; Si +2.57 e and 5.9 Å³", "elastic_dipole_eV": {"r²SCAN": [4.5, 1.7, 16.2, 0.6, -0.3, 7.5], "HSE06": [4.3, 1.0, 15.4, 0.6, -0.5, 7.4], "DD-r²SCAN": [5.6, 2.0, 15.9, 0.4, -0.4, 7.1]}, "relaxation_volume_Å3": {"r²SCAN": 5.3, "HSE06": 4.8, "DD-r²SCAN": 5.3}, "relaxation_volume_with_the_Fermi_level_at_the_conduction_band_Å3": {"r²SCAN": 4.8, "HSE06": 4.4, "DD-r²SCAN": 5.0}}, "hop": {"largest_moves_between_its_ends": "Si by (2.2, -2.1, -0.1) Å", "barrier_eV": {"r²SCAN": 6.15, "HSE06": 6.75, "DD-r²SCAN": 6.36}, "migration_dipole_eV": {"r²SCAN": [11.7, 8.9, 23.4, 0.6, -0.3, 7.5], "HSE06": [12.8, 9.5, 23.9, 0.6, -0.5, 7.4], "DD-r²SCAN": [13.5, 10.0, 23.8, 0.4, -0.4, 7.1]}, "migration_volume_Å3": {"r²SCAN": 10.4, "HSE06": 10.6, "DD-r²SCAN": 10.8}, "slopes_of_the_barrier": {"meV_per_%_of_biaxial_strain": {"(0 0 1)": {"r²SCAN": -55, "HSE06": -62, "DD-r²SCAN": -79}, "(0 1 0)": {"r²SCAN": -294, "HSE06": -304, "DD-r²SCAN": -308}, "(1 0 0)": {"r²SCAN": -248, "HSE06": -248, "DD-r²SCAN": -250}}, "meV_per_%_of_strain_under_uniaxial_stress": {"[1 1 0]": {"r²SCAN": -99, "HSE06": -102, "DD-r²SCAN": -109}, "[1 -1 0]": {"r²SCAN": 41, "HSE06": 37, "DD-r²SCAN": 25}, "[1 0 -1]": {"r²SCAN": -159, "HSE06": -165, "DD-r²SCAN": -167}, "[0 1 1]": {"r²SCAN": -137, "HSE06": -137, "DD-r²SCAN": -136}, "[0 1 -1]": {"r²SCAN": -126, "HSE06": -125, "DD-r²SCAN": -129}, "[1 0 1]": {"r²SCAN": -153, "HSE06": -156, "DD-r²SCAN": -160}}}, "classical_rates_with_an_assumed_prefactor_of_1e13_per_s": {"at_400_°C": {"log10_of_hops_per_s": {"r²SCAN": -33.0, "HSE06": -37.6, "DD-r²SCAN": -34.6}, "factor_at_1_GPa_of_pressure": {"r²SCAN": 0.33, "HSE06": 0.32, "DD-r²SCAN": 0.31}, "range_of_the_methods_in_decades": 4.5}, "at_1000_°C": {"log10_of_hops_per_s": {"r²SCAN": -11.3, "HSE06": -13.7, "DD-r²SCAN": -12.2}, "factor_at_1_GPa_of_pressure": {"r²SCAN": 0.55, "HSE06": 0.55, "DD-r²SCAN": 0.54}, "range_of_the_methods_in_decades": 2.4}}}, "agreement_of_the_methods": "Each of the defect's volumes and slopes has 3 to 4 methods. Of the 14 that aren't close to zero, they agree on every sign, and their range is a median 7% of the largest size.", "series_in_r²SCAN": {"hydrostatic_pressure": {"volume_change_%": [-1.5, 0.0, 1.5], "pressure_GPa": [3.5, 0.0, -3.29], "lowest_form": {"mean_distance_from_Se_to_its_3_nearest_C_Å": [1.948, 1.958, 1.968]}, "saddle": {"mean_distance_from_Se_to_its_4_nearest_C_Å": [1.925, 1.938, 1.951], "mean_distance_from_an_empty_site_of_Si_to_its_neighbours_less_any_that_has_left_its_site_Å": [1.98, 1.995, 2.012]}, "barrier_eV": [6.371, 6.147, 5.93]}, "biaxial_strain_on_(0 0 1)_unless_another_is_named": {"strain_%": [-2.0, -1.0, 0.0, 1.0, 2.0], "stress_GPa": [-9.86, -4.76, 0.0, 4.44, 8.59], "volume_change_per_unit_strain": 1.35, "lowest_form": {"plane": ["(0 0 1)", "(0 0 1)", null, "(0 1 0)", "(0 1 0)"], "mean_distance_from_Se_to_its_3_nearest_C_Å": [1.942, 1.95, 1.958, 1.968, 1.978]}, "saddle": {"plane": ["(0 0 1)", "(0 0 1)", null, "(0 1 0)", "(0 1 0)"], "mean_distance_from_Se_to_its_4_nearest_C_Å": [1.915, 1.926, 1.938, 1.952, 1.963], "mean_distance_from_an_empty_site_of_Si_to_its_neighbours_less_any_that_has_left_its_site_Å": [1.967, 1.982, 1.995, 2.01, 2.017]}, "barrier_eV": [6.517, 6.33, 6.147, 5.89, 5.611]}, "uniaxial_stress_along_[1 1 0]_unless_another_is_named": {"strain_%": [-1.0, 0.0, 1.0], "stress_GPa": [-5.02, 0.0, 4.75], "volume_change_per_unit_strain": 0.72, "lowest_form": {"direction": ["[1 -1 0]", null, "[1 1 0]"], "mean_distance_from_Se_to_its_3_nearest_C_Å": [1.951, 1.958, 1.96]}, "saddle": {"direction": ["[1 -1 0]", null, "[1 0 -1]"], "mean_distance_from_Se_to_its_4_nearest_C_Å": [1.932, 1.938, 1.946], "mean_distance_from_an_empty_site_of_Si_to_its_neighbours_less_any_that_has_left_its_site_Å": [1.988, 1.995, 2.004]}, "barrier_eV": [6.313, 6.147, 6.06]}}, "run_times": ["r²SCAN relaxation and search for lower states of the perfect supercell, in the DFT code (256 atoms): 128 s on 8 vCPUs (AMD EPYC).", "r²SCAN relaxation and search for lower states, in the DFT code (255 atoms): 557 s on 8 vCPUs (AMD EPYC).", "r²SCAN relaxations and searches for lower states under strain of the perfect supercell, in the DFT code, 6 runs (256 atoms): 185 to 572 s each on 8 vCPUs (AMD EPYC).", "r²SCAN relaxations and searches for lower states under strain, in the DFT code (255 atoms): 3,129 s on 8 vCPUs (Intel Xeon).", "r²SCAN saddle search and search for lower states, in the DFT code (255 atoms): 2,488 s on 8 vCPUs (AMD EPYC 9755).", "r²SCAN saddle searches and searches for lower states under strain, in the DFT code (255 atoms): 10,818 s on 8 vCPUs (AMD EPYC).", "HSE06 relaxation and search for lower states of the perfect supercell, in the DFT code (256 atoms): 32 s on one H200.", "HSE06 relaxation and search for lower states, in the DFT code (255 atoms): 30 s on one H100.", "HSE06 saddle search and search for lower states, in the DFT code (255 atoms): 83 s on one H100.", "PBEsol relaxation and search for lower states of the perfect supercell, in the DFT code (256 atoms): 73 s on 8 vCPUs (AMD EPYC).", "PBEsol relaxation and search for lower states, in the DFT code (255 atoms): 215 s on 8 vCPUs (AMD EPYC 9755).", "PBEsol saddle search and search for lower states, in the DFT code (255 atoms): 847 s on 8 vCPUs (Intel Xeon).", "DD-r²SCAN relaxation and search for lower states of the perfect supercell, in the DFT code (256 atoms): 35 s on one H200.", "DD-r²SCAN relaxation and search for lower states, in the DFT code (255 atoms): 38 s on one H100.", "DD-r²SCAN saddle search and search for lower states, in the DFT code (255 atoms): 72 s on one H100."]}